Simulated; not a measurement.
{"formula": "CaNiGa3", "space_group": "I4mm", "property": "optical response and colour of a metal", "method": {"name": "r²SCAN", "program": "dft", "known_error": "In our tests on 21 metals, its reflectance near 633 nm missed the measured one by 4 percentage points in the median, but by 19 to 28 in copper, TiN and AuAl₂, and in an earlier test by 38 in VN."}, "notes": ["The spectrum is that of independent particles, without local fields or spin–orbit coupling. The free electrons' damping isn't calculated, but taken as 0.1 eV. The transitions between bands are smeared by 0.1 eV, and their lifetimes, which would smooth peaks and dips, are left out.", "A reflectance is a flat surface's at normal incidence, and the colour is that of its mirror reflection in daylight. They and ε are means over polarisations. The film is free-standing and has that mean ε, and the sunlight is AM1.5G. The sphere is far smaller than the wavelength, and a value for a range is a mean over photon energy. The dip is the lowest clear local minimum from 390 to 750 nm, and its place is only rough.", "The lowest plasmon is taken as the first energy at which ε₁ rises through zero with an ε₂ under 2, or under 5 if that zero is sharp. The strongest peak of energy loss can lie far higher. Over 8 eV ε₁ often grazes zero, so the plasmon can be many eV wide, and another zero could have counted. Its energy hasn't been tested against measurement."], "structure": {"cell": {"a": 4.162, "c": 10.329}, "sites": [["Ca", "2a", 0, 0, 0], ["Ni", "2a", 0, 0, 0.3707], ["Ga", "2a", 0, 0, 0.5964], ["Ga", "4b", 0, 0.5, 0.2584]], "relaxed_in": "r²SCAN", "starting_structure": "a calculated one from the Open Quantum Materials Database"}, "values": {"unscreened_plasma_energy_of_free_electrons_eV": 5.94, "least_unscreened_plasma_energy_over_polarisations_eV": 5.88, "polarisation_of_plasmon_and_onset": "none, as they are those of the mean ε", "lowest_plasmon_eV": 13.67, "interband_onset_eV": null, "reflectance_percent": {"450 nm": 43, "550 nm": 60, "633 nm": 67, "650 nm": 68}, "permittivity_at_633_nm": {"ε1": -11, "ε2": 15}, "dip_in_reflectance": {"wavelength_nm": 460, "reflectance_percent": 43}, "interband_ε2": {"0.5 eV": 54, "0.75 eV": 36, "1 eV": 34, "1.25 eV": 25, "1.5 eV": 24, "2 eV": 14, "3 eV": 15, "5 eV": 7.1}, "plasmonic_quality_−ε1/ε2_at_633_nm": 0.7, "colour_CIELAB": {"L*": 81, "a*": 3, "b*": 15, "C*": 15}, "sunlight_absorbed_by_an_opaque_piece_percent": 34, "daylight_through_a_10_nm_film_percent": 34, "width_of_hyperbolic_range_eV": 0.0, "absorption_of_a_small_sphere_in_water_um2_per_um3": {"400 to 700 nm": 20, "700 to 1350 nm": 4.5}, "mean_interband_ε2_from_800_to_2500_nm": 33}, "ground_state": {"method": "r²SCAN", "program": "dft", "energy_above_hull_meV_per_atom": 52, "magnetic_order": "none"}, "notes_on_the_results": {"notes": ["The free electrons' plasma energy is 5.94 eV (6.0 across c and 5.9 along c). The mean ε₁ first rises through zero at 2.66 eV, but with an ε₂ of 11 that is too damped to count as a plasmon. The lowest zero that is sharp, or has little loss, is the plasmon at 13.67 eV.", "Up to 8 eV, the mean ε₂ of the transitions between bands has a local peak of 16 at 3.1 eV. It is already over 1 at 0.3 eV, the lowest energy that is looked at, so no onset is given. A clear window, in which it stays under 1 just above the plasmon, is looked for only where the plasmon lies under 5 eV.", "At 633 nm, depending on the polarisation, it reflects 66% across c and 69% along c, a contrast of 3 points.", "Between 0.5 and 5 eV, a small sphere of it in water absorbs with its most prominent peak at 2.48 eV, where its cross-section for each volume is 28 μm² per μm³ and ε is −3.0 + 8.3i for the polarisation that absorbs most. By 5 eV that cross-section has risen further, to 74. The sphere's plasmon needs ε₁ near −3.5 and a small ε₂.", "From 2.93 eV to 3.10 eV, ε₁ is negative for one polarisation and positive for another. But to count as hyperbolic it has to be larger in size than ε₂ in both, and no such range is 0.05 eV wide. Within that stretch it comes nearest at 3.06 eV, where ε is −1.5 + 16i across c and 1.3 + 15i along c."]}, "run_times": {"this_property": ["r²SCAN single point with independent-particle optics (5 atoms, 864 k-points, 72 bands, k·p interpolation between the k-points): 81 s on 4 vCPUs (AMD EPYC)."]}}